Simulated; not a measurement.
{"formula": "AgScSe2", "space_group": "P-3m1", "property": "point defect", "of": {"defect": "interstitial Ag"}, "method": {"name": "DD-RSH-CAM supercell at one k-point, with the atoms held where r²SCAN left them after a search in PBEsol, and corrected for its size", "program": "VASP 6.6.1, with our DFT code for the band gap and the permittivities, and pydefect 0.10.1 for the correction"}, "notes": ["Charges from +3 to −1 were calculated, in a supercell of 48 atoms whose images lie 10.2 Å apart. There, at one mean-value k-point, away from Γ, VASP relaxed nine defect structures with PBEsol, and then, with r²SCAN, the best at each charge that the defect held. A relaxation stops, often at its first step in the second functional, once it is predicted to gain under 4 meV more in the first or 8 meV in the second, and that gain is counted. One that runs out of steps may have up to 50 meV left. The size correction (after Kumagai and Oba) uses a static permittivity of 16 to 27 by axis.", "Where Ag has a partly filled d or f shell, its levels are less sure, since its structures and spins come from semilocal functionals, and a hybrid too can misplace such a shell.", "Only its likeliest places were calculated, so a lower one may have been missed. Only the nearest neighbours are listed, so longer bonds may be left out.", "A shallow level's depth isn't the hybrid's own, since the model takes its mass and permittivity from the study in r²SCAN.", "The remaining notes are on the crystal's structure and ground state.", "r²SCAN puts Cu's and Ag's filled d levels too high, so such a compound's gap is typically 0.6 to 1.1 eV too narrow, and can close."], "caution": "Some of these results are doubtful; see the notes after them.", "structure": {"cell": {"a": 3.896, "c": 6.627}, "sites": [["Ag", "1a", 0, 0, 0], ["Sc", "1b", 0, 0, 0.5], ["Se", "2d", "1/3", "2/3", 0.2683]], "relaxed_in": "r²SCAN", "starting_structure": "a calculated one from the Materials Project"}, "values": {"host_band_gap_eV": 1.71, "stable_charges": [1, 0], "transition_levels": [{"charges": "+1/0", "above_valence_band_eV": 1.7, "below_conduction_band_eV": 0.02, "kind": "shallow donor"}]}, "ground_state": {"method": "r²SCAN", "program": "our DFT code", "energy_above_hull_meV_per_atom": 0, "magnetic_order": "none"}, "notes_on_the_results": {"notes": ["VASP then ran DD-RSH-CAM on two of the defect's structures and on the perfect cell, with the atoms held. Those are the states that were stable in r²SCAN or might become so, with any other spin that lay lowest in PBEsol but that neither of the two could hold, and the hybrid hasn't tested any other charge. The valence-band top is the perfect cell's highest level, moved by r²SCAN's step from its k-point to the true top, and the gap of 1.7 eV is DD-RSH-CAM's by our DFT code. DD-RSH-CAM's share of exact exchange falls from 100% at short range to 10% at long range, which is the inverse of the crystal's electronic permittivity, and is half way between at 0.4 Å.", "As the Fermi level rises through the gap, the defect's charge goes from +1 to 0. (+1/0) is shallow: no deeper state of its electron was found, and a hydrogen-like model with a calculated band mass of 0.6 free-electron masses binds it by roughly 0.016 eV. No negative state was found to be stable in the gap.", "Counting from the valence-band top, the study from r²SCAN's energies, in HSE06's gap of 1.5 eV, has (+1/0) shallow, about 0.016 eV from the conduction-band bottom by a hydrogen-like model.", "At a charge of +1, it has 4 Se at 2.56 to 2.64 Å and 3 Ag at 2.81 Å.", "In DD-RSH-CAM some of the charge is in a band at a charge of 0, so that state is left out.", "These further numbers aren't settled. A state at a charge of 0 isn't counted, since some of the charge is in a band. If it is counted, then by DD-RSH-CAM's own states, at +1 and 0, (+1/0) lies 0.25 eV inside the conduction band. The energy of so spread an electron depends on the cell. At its one k-point, the perfect crystal's lowest empty level lies 0.55 eV above the conduction-band bottom, and the electron gains up to 0.18 eV by exchange with itself."], "on_the_method": {"known_error": "This sort of defect wasn't checked systematically, but donors' levels deeper than 0.1 eV were 0.4 eV from measured ones on average, and anion vacancies' 0.2 eV."}}, "run_times": {"this_property": ["Our DFT code, r²SCAN DFPT permittivity and Born charges with their ground state (4 atoms, 196 k-points, 726-point k-mesh for the density and further k-points of its own for the field's response): 62 s on 4 vCPUs (AMD EPYC).", "Our DFT code, RPA@r²SCAN dielectric matrix at one q-point with its ground state (4 atoms, 9 k-points, 782 empty bands, 150 eV screening cutoff): 9 s on 4 vCPUs (AMD EPYC).", "Our DFT code, DD-RSH-CAM single point (4 atoms, 196 k-points): 15 s on 16 vCPUs (AMD EPYC).", "Our DFT code, DD-RSH-CAM's screened stand-in single point with band energies (4 atoms, 196 k-points, bands at 3 k-points): 43 s on 16 vCPUs (AMD EPYC).", "Our DFT code, r²SCAN single point (4 atoms, 144 k-points): 5 s on 4 vCPUs (AMD EPYC).", "Our DFT code, HSE06 single point with band energies (4 atoms, 196 k-points, bands at 3 k-points): 34 s on 16 vCPUs (AMD EPYC).", "Our DFT code, r²SCAN single point with band energies (4 atoms, 243 k-points, bands at 4 k-points): 5 s on 4 vCPUs (AMD EPYC).", "Our DFT code, r²SCAN DFPT Γ-point phonons, permittivity and Born charges with their ground state (4 atoms, 196 k-points, 405-point k-mesh for the density and further k-points of its own for the field's response): 72 s on 4 vCPUs (AMD EPYC).", "pydefect, finite-size charge corrections, 10 runs: 2 to 3 s each on 4 vCPUs (AMD EPYC), summing to 27 s.", "Its runs, timed or not, include those on the perfect crystal, and the semilocal search for the defect's structures."]}}